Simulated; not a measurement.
{"formula": "Cd2(PO4)F", "space_group": "C2/c", "property": "relaxed structure and formation energy", "method": {"name": "r²SCAN", "program": "dft", "known_error": "On oxides and halides in our tests, it missed measured formation enthalpies by 0.07 eV per atom and volumes by 1% on average. Its competing phases and elements may have used any of our builds. Put on one zero, their energies agreed within 0.13 meV per atom in nine of ten, but about one magnetic run in fifty ended in another state."}, "notes": ["A learned potential took the relaxation's first steps, and DFT finished it. No distortion of lower symmetry was looked for, except any that an order of spins or orbitals brings, so the crystal may be unstable against one.", "The hull is built from a list of measured and predicted phases of these elements, in the same method. Most of those were relaxed by a learned potential and then loosely by DFT, which in a few left the potential's cell as it was.", "A label such as Cd1 counts that element's sites, in the structure's order.", "The formation energy is relative to hcp Cd, black P (measured enthalpies usually start from red P or else from white P, which lies higher), O₂ molecules and F₂ molecules.", "Our list of phases has no other structure of this formula, so none was compared.", "The gap in r²SCAN is typically 20 to 30% too narrow, by our tests."], "structure": {"cell": {"a": 13.945, "b": 6.715, "c": 10.575, "beta": 121.41}, "sites": [["Cd", "8f", 0.0516, 0.2402, 0.4847], ["Cd", "8f", 0.1578, 0.4005, 0.8462], ["P", "8f", 0.1761, 0.0881, 0.3056], ["O", "8f", 0.0889, 0.0293, 0.1447], ["O", "8f", 0.1317, 0.2723, 0.3472], ["O", "8f", 0.1913, 0.0811, 0.9133], ["O", "8f", 0.2113, 0.362, 0.6814], ["F", "8f", 0.0137, 0.4173, 0.8911]], "relaxed_in": "r²SCAN", "before_relaxation": {"source": "a calculated one from the Materials Project", "space_group": "C2/c", "cell": {"a": 14.166, "b": 6.812, "c": 10.733, "beta": 121.39}, "sites": [["Cd", "8f", 0.0526, 0.2388, 0.4856], ["Cd", "8f", 0.1587, 0.4008, 0.847], ["P", "8f", 0.1762, 0.0888, 0.3055], ["O", "8f", 0.0894, 0.0322, 0.145], ["O", "8f", 0.1326, 0.2716, 0.3482], ["O", "8f", 0.191, 0.0804, 0.9118], ["O", "8f", 0.212, 0.3617, 0.6818], ["F", "8f", 0.0138, 0.4154, 0.8911]]}}, "values": {"formation_energy_eV_per_atom": -2.164, "energy_above_hull_meV_per_atom": 0, "cohesive_energy_eV_per_atom": 4.38, "band_gap_eV": 3.14, "gap_is_direct": false, "least_direct_gap_eV": 3.31, "density_g_per_cm3": 5.33, "volume_Å3_per_atom": 13.2, "magnetic_order": "none", "dimensions_of_bonding": 3, "is_polar": false, "nearest_neighbours_Å": {"P–O": 1.54, "Cd–O": 2.22, "Cd–F": 2.28}, "neighbours": {"Cd1 and Cd2": "4 O at 2.22 to 2.34 Å and 2 F at 2.28 to 2.45 Å", "P": "4 O (3 at 1.54 and 1 at 1.55 Å)", "O1, O2, O3 and O4": "1 P at 1.54 to 1.55 Å and 2 Cd at 2.22 to 2.34 Å", "F": "4 Cd at 2.28 to 2.45 Å"}, "shortest_distances_of_other_pairs_Å": {"Cd–Cd": 3.47}, "lowest_mixture_of_other_formulas": [{"formula": "Cd5(PO4)3F", "space_group": "P6_3/m", "share_of_atoms": 0.875, "formation_energy_eV_per_atom": -2.084, "structure_is_by_analogy": true}, {"formula": "CdF2", "space_group": "Fm-3m", "share_of_atoms": 0.125, "formation_energy_eV_per_atom": -2.495, "structure_is_from": "the Materials Project"}], "energy_above_that_mixture_meV_per_atom": -28}, "notes_on_the_results": {"notes": ["Through its 4 O and 2 F, each Cd shares edges with 4 Cd, and corners with 2 Cd (Cd–F–Cd 111 to 138°) and 4 P. Through its 4 O, P shares corners with 8 Cd.", "The relaxed crystal is itself among the listed phases, one from the Materials Project, and the Materials Project or the COD lists a sample in its space group.", "No moments survive from a start with parallel spins.", "The band gap is indirect, from the zone-boundary point k = (0.5, 0.5, 0) to Γ. The least direct gap lies at Γ. Here k is in the reciprocal axes of the conventional cell."]}, "run_times": {"relaxation_and_ground_state": ["The learned potential PET-MAD, first guess at the structure, which DFT may not use (32 atoms): 16 s on 4 vCPUs (Intel Xeon).", "r²SCAN single point, 2 runs (32 atoms): 13 s (100 k-points) and 14 s (30 k-points, spin-polarised) on 16 vCPUs (AMD EPYC).", "r²SCAN relaxation (32 atoms, 30 k-points, 5 steps): 15 s on 16 vCPUs (AMD EPYC).", "r²SCAN single point with band energies, 2 runs (32 atoms, 30 k-points): 13 s (bands at 27 k-points) and 21 s (bands at 66 k-points) on 16 vCPUs (AMD EPYC).", "Together these used 21 vCPU-minutes."]}}